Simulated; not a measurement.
{"series": "Ne in amorphous films", "what_changes": "the film", "about": "These values are gathered from the members' own records, and the series may have further members that aren't given here. A pair of members is compared in the methods that have both. The methods disagree on it if two put it in opposite orders, each by more than any stated margin, and it's otherwise too close to tell if one is within that margin. Signs are counted likewise. A percentage is null where the mean size is within the margin. Agreement between methods doesn't show that they're right.", "quantities": [{"quantity": "the energy of solution at the lowest site, above the free gas, in eV", "methods_and_checks": ["Plane-wave PAW DFT in VASP 6.6.1, at Γ, as medians over up to five periodic amorphous cells of about 100 to 150 atoms, each with one whole, neutral molecule or atom of the gas. The cells were quenched by a learned potential, or built by bond switching with an assumed chemistry, and then relaxed by DFT. A learned potential proposed the sites and paths, with N₂ standing in for O₂ and NO, and r²SCAN+rVV10 converged those that decide. The other methods are single points at its structures, and r²SCAN alone lacks long-range dispersion. There is no zero-point or thermal term. Only the whole gas is followed. One that reacts with a film may be held more tightly, or pass through in another form, which these values leave out. r²SCAN+rVV10's medians, with zero-point energy, were compared with measurements by marks that were set beforehand. For He, Ne, H₂, O₂, Ar and N₂ in plain, melt-quenched amorphous SiO₂ they're 0.07 eV from silica glass's heats of solution on average, and five bind too strongly. That passes the mark of 0.1 eV, but is 64% of their mean size, so it shows little more than that they're small. SiO₂ of ordinary density that was built by bond switching does the same. No other member was checked."], "members": [{"member": "amorphous AlN", "note": "Doubts: the film settled round the gas.", "r²SCAN+rVV10": 1.03, "rev-vdW-DF2": 1.21, "r²SCAN": 1.17}, {"member": "amorphous Al₂O₃", "note": "In 5 of 5 cells, r²SCAN+rVV10 gives 0.14, 0.38, 0.07, 0.00 and 0.21.", "r²SCAN+rVV10": 0.14, "PBE0-D3(BJ)": 0.31, "r²SCAN": 0.29}, {"member": "amorphous Al₂SiO₅", "note": "In 5 of 5 cells, r²SCAN+rVV10 gives 0.01, -0.12, -0.15, -0.06 and 0.01. Doubts: the film settled round the gas.", "r²SCAN+rVV10": -0.06, "rev-vdW-DF2": 0.07, "PBE0-D3(BJ)": 0.07, "r²SCAN": 0.06}, {"member": "amorphous Al₃O₃N", "note": "In 5 of 5 cells, r²SCAN+rVV10 gives 0.55, 0.82, 0.61, 0.60 and 0.10.", "r²SCAN+rVV10": 0.6, "rev-vdW-DF2": 0.8, "r²SCAN": 0.75}, {"member": "amorphous Ga₂O₃", "note": "In 5 of 5 cells, r²SCAN+rVV10 gives -0.11, 0.06, 0.35, 0.11 and 0.29.", "r²SCAN+rVV10": 0.11, "rev-vdW-DF2": 0.32, "PBE0-D3(BJ)": 0.28}, {"member": "amorphous GeSe₂", "note": "In 5 of 5 cells, r²SCAN+rVV10 gives -0.13, -0.13, -0.12, -0.13 and -0.12.", "rev-vdW-DF2": -0.08, "PBE0-D3(BJ)": -0.07, "r²SCAN": -0.05}, {"member": "amorphous GeS₂", "note": "In 5 of 5 cells, r²SCAN+rVV10 gives -0.13, -0.13, -0.10, -0.12 and -0.12. Doubts: a relaxation failed.", "r²SCAN+rVV10": -0.12, "rev-vdW-DF2": -0.08, "PBE0-D3(BJ)": -0.06, "r²SCAN": -0.04}, {"member": "amorphous HfAl₂O₅", "note": "In 5 of 5 cells, r²SCAN+rVV10 gives 0.65, 0.48, 0.45, 0.51 and 0.18."}, {"member": "amorphous HfO₂", "note": "In 5 of 5 cells, r²SCAN+rVV10 gives 0.66, 0.97, 0.05, 0.35 and 0.31. Doubts: a relaxation is unfinished.", "r²SCAN+rVV10": 0.35, "rev-vdW-DF2": 0.55, "PBE0-D3(BJ)": 0.56}, {"member": "amorphous HfSiO₄", "note": "In 5 of 5 cells, r²SCAN+rVV10 gives -0.14, -0.15, -0.18, -0.16 and -0.17.", "r²SCAN+rVV10": -0.16, "rev-vdW-DF2": -0.12, "PBE0-D3(BJ)": -0.11, "r²SCAN": -0.07}, {"member": "amorphous InGaZnO₄", "note": "In 5 of 5 cells, r²SCAN+rVV10 gives 0.48, 0.56, 0.01, 0.47 and 0.28.", "rev-vdW-DF2": 0.69, "r²SCAN": 0.62}, {"member": "amorphous LaAlO₃", "note": "In 5 of 5 cells, r²SCAN+rVV10 gives 0.26, 0.34, 0.28, 0.11 and 0.16. Doubts: a relaxation is unfinished; a relaxation failed.", "rev-vdW-DF2": 0.45, "r²SCAN": 0.4}, {"member": "amorphous La₂Si₂O₇", "note": "In 5 of 5 cells, r²SCAN+rVV10 gives 0.01, -0.01, -0.19, -0.12 and 0.12. Doubts: the film settled round the gas; a relaxation is unfinished.", "r²SCAN+rVV10": -0.01, "rev-vdW-DF2": 0.15, "PBE0-D3(BJ)": 0.16, "r²SCAN": 0.14}, {"member": "amorphous MgAl₂O₄", "note": "In 5 of 5 cells, r²SCAN+rVV10 gives 0.37, -0.03, 0.47, 0.27 and 0.02.", "r²SCAN+rVV10": 0.27, "rev-vdW-DF2": 0.45, "PBE0-D3(BJ)": 0.43, "r²SCAN": 0.4}, {"member": "amorphous MgSiO₃", "note": "In 5 of 5 cells, r²SCAN+rVV10 gives -0.04, -0.14, 0.08, -0.13 and -0.05. Doubts: the film settled round the gas.", "r²SCAN+rVV10": -0.05, "rev-vdW-DF2": 0.07, "PBE0-D3(BJ)": 0.08, "r²SCAN": 0.08}, {"member": "amorphous Nb₂O₅", "note": "In 5 of 5 cells, r²SCAN+rVV10 gives -0.17, -0.10, -0.15, -0.16 and -0.15.", "r²SCAN+rVV10": -0.15, "rev-vdW-DF2": -0.04, "PBE0-D3(BJ)": -0.03, "r²SCAN": -0.03}, {"member": "amorphous Sc₂O₃", "note": "In 5 of 5 cells, r²SCAN+rVV10 gives 1.05, 0.75, 0.34, 0.28 and 1.05.", "r²SCAN+rVV10": 0.75}, {"member": "amorphous SiBCN with 8% H", "note": "In 5 of 5 cells, r²SCAN+rVV10 gives -0.19, -0.18, -0.16, -0.18 and -0.16.", "r²SCAN+rVV10": -0.18, "rev-vdW-DF2": -0.12, "PBE0-D3(BJ)": -0.09, "r²SCAN": -0.06}, {"member": "amorphous SiOCN with 11% H", "note": "In 5 of 5 cells, r²SCAN+rVV10 gives -0.15, -0.15, -0.15, -0.14 and -0.15.", "r²SCAN+rVV10": -0.15, "rev-vdW-DF2": -0.11, "PBE0-D3(BJ)": -0.09, "r²SCAN": -0.06}, {"member": "amorphous SiO₂", "note": "In 5 of 5 cells, r²SCAN+rVV10 gives -0.16, -0.14, -0.16, -0.15 and -0.16.", "r²SCAN+rVV10": -0.16, "rev-vdW-DF2": -0.1, "PBE0-D3(BJ)": -0.08, "r²SCAN": -0.06}, {"member": "amorphous SiO₂ of low density", "note": "In 5 of 5 cells, r²SCAN+rVV10 gives -0.14, -0.11, -0.13, -0.15 and -0.12.", "rev-vdW-DF2": -0.09, "PBE0-D3(BJ)": -0.08, "r²SCAN": -0.05}, {"member": "amorphous SiO₂ of ordinary density, built by bond switching", "note": "In 5 of 5 cells, r²SCAN+rVV10 gives -0.15, -0.13, -0.15, -0.17 and -0.16.", "r²SCAN+rVV10": -0.15, "rev-vdW-DF2": -0.11, "PBE0-D3(BJ)": -0.09, "r²SCAN": -0.07}, {"member": "amorphous SiO₂ with one OH group to six Si", "note": "In 5 of 5 cells, r²SCAN+rVV10 gives -0.17, -0.15, -0.16, -0.16 and -0.17.", "r²SCAN+rVV10": -0.16, "rev-vdW-DF2": -0.11, "PBE0-D3(BJ)": -0.09, "r²SCAN": -0.07}, {"member": "amorphous Si₂N₂O", "note": "In 5 of 5 cells, r²SCAN+rVV10 gives -0.15, -0.05, -0.09, 0.06 and -0.19.", "r²SCAN+rVV10": -0.09, "rev-vdW-DF2": 0.01, "PBE0-D3(BJ)": 0.02, "r²SCAN": 0.04}, {"member": "amorphous Si₃N₄", "note": "In 5 of 5 cells, r²SCAN+rVV10 gives 0.05, 0.53, 0.13, 0.07 and 0.27.", "rev-vdW-DF2": 0.29, "PBE0-D3(BJ)": 0.27, "r²SCAN": 0.28}, {"member": "amorphous Si₄O₅N₂", "note": "In 5 of 5 cells, r²SCAN+rVV10 gives -0.16, -0.15, -0.17, -0.15 and -0.16.", "r²SCAN+rVV10": -0.16, "rev-vdW-DF2": -0.09, "PBE0-D3(BJ)": -0.07, "r²SCAN": -0.05}, {"member": "amorphous SnO₂", "note": "In 5 of 5 cells, r²SCAN+rVV10 gives 0.54, 0.66, 0.15, 0.48 and -0.14.", "PBE0-D3(BJ)": 0.6}, {"member": "amorphous Ta₂O₅", "note": "In 5 of 5 cells, r²SCAN+rVV10 gives -0.13, 0.00, -0.09, -0.14 and -0.19.", "rev-vdW-DF2": 0.0, "PBE0-D3(BJ)": 0.02, "r²SCAN": 0.01}, {"member": "amorphous TiO₂", "note": "In 5 of 5 cells, r²SCAN+rVV10 gives 0.11, -0.05, 0.17, 0.16 and 0.21.", "r²SCAN+rVV10": 0.16, "rev-vdW-DF2": 0.34, "PBE0-D3(BJ)": 0.31, "r²SCAN": 0.31}, {"member": "amorphous TiSi₂O₆", "note": "In 5 of 5 cells, r²SCAN+rVV10 gives -0.18, -0.15, -0.15, -0.15 and -0.16. Doubts: the film settled round the gas.", "r²SCAN+rVV10": -0.15, "rev-vdW-DF2": -0.1, "PBE0-D3(BJ)": -0.1, "r²SCAN": -0.07}, {"member": "amorphous Y₂Si₂O₇", "note": "In 5 of 5 cells, r²SCAN+rVV10 gives -0.07, 0.00, 0.00, -0.03 and -0.01.", "r²SCAN+rVV10": -0.01, "PBE0-D3(BJ)": 0.12, "r²SCAN": 0.11}, {"member": "amorphous ZnSnO₃", "note": "In 3 of 5 cells, r²SCAN+rVV10 gives 0.24, 0.53 and 0.45. Doubts: a relaxation failed.", "r²SCAN+rVV10": 0.45}, {"member": "amorphous ZrO₂", "note": "In 5 of 5 cells, r²SCAN+rVV10 gives 0.57, 0.29, 0.31, 0.22 and 0.23.", "r²SCAN+rVV10": 0.29, "PBE0-D3(BJ)": 0.45}, {"member": "amorphous ZrSiO₄", "note": "In 5 of 5 cells, r²SCAN+rVV10 gives -0.09, -0.16, -0.03, -0.16 and -0.03.", "r²SCAN+rVV10": -0.09, "rev-vdW-DF2": 0.05, "PBE0-D3(BJ)": 0.04, "r²SCAN": 0.04}, {"member": "amorphous Zr₂Al₂O₇", "note": "In 5 of 5 cells, r²SCAN+rVV10 gives 0.89, 0.86, 0.12, 0.24 and 0.27.", "r²SCAN+rVV10": 0.27, "rev-vdW-DF2": 0.45, "PBE0-D3(BJ)": 0.43, "r²SCAN": 0.43}, {"member": "amorphous silicon oxycarbide with 9% C and no H", "note": "In 5 of 5 cells, r²SCAN+rVV10 gives -0.16, -0.14, -0.16, -0.15 and -0.16.", "r²SCAN+rVV10": -0.16, "rev-vdW-DF2": -0.1, "PBE0-D3(BJ)": -0.08, "r²SCAN": -0.06}, {"member": "amorphous sp²-bonded BN", "note": "In 5 of 5 cells, r²SCAN+rVV10 gives -0.18, -0.14, -0.19, -0.18 and -0.17. Doubts: the film settled round the gas.", "r²SCAN+rVV10": -0.18, "PBE0-D3(BJ)": -0.09, "r²SCAN": -0.07}, {"member": "borophosphosilicate glass with three B and two P to 14 Si", "note": "In 5 of 5 cells, r²SCAN+rVV10 gives -0.15, -0.15, -0.18, -0.16 and -0.17.", "r²SCAN+rVV10": -0.16, "rev-vdW-DF2": -0.1, "PBE0-D3(BJ)": -0.08, "r²SCAN": -0.06}, {"member": "densified amorphous SiO₂", "note": "In 5 of 5 cells, r²SCAN+rVV10 gives -0.08, -0.18, -0.14, -0.17 and -0.14.", "r²SCAN+rVV10": -0.14, "rev-vdW-DF2": -0.07, "PBE0-D3(BJ)": -0.03, "r²SCAN": -0.03}, {"member": "fluorosilicate glass (SiOF) with 7% F", "note": "In 5 of 5 cells, r²SCAN+rVV10 gives -0.16, -0.15, -0.15, -0.15 and -0.15.", "r²SCAN+rVV10": -0.15, "rev-vdW-DF2": -0.1, "PBE0-D3(BJ)": -0.08, "r²SCAN": -0.06}, {"member": "hydrogenated amorphous carbon (a-C:H) with 36% H", "note": "In 5 of 5 cells, r²SCAN+rVV10 gives -0.14, -0.16, -0.14, -0.08 and -0.16.", "r²SCAN+rVV10": -0.14, "rev-vdW-DF2": -0.12, "PBE0-D3(BJ)": -0.09, "r²SCAN": -0.05}, {"member": "hydrogenated amorphous silicon carbide (SiC:H) with 42% H", "note": "In 5 of 5 cells, r²SCAN+rVV10 gives -0.13, -0.04, -0.13, -0.14 and -0.10.", "rev-vdW-DF2": -0.04, "PBE0-D3(BJ)": -0.02, "r²SCAN": -0.01}, {"member": "hydrogenated amorphous silicon carbonitride (SiCN:H) with 21% H", "note": "In 5 of 5 cells, r²SCAN+rVV10 gives -0.13, -0.12, -0.16, -0.15 and -0.15. Doubts: the film settled round the gas.", "r²SCAN+rVV10": -0.15, "rev-vdW-DF2": -0.1, "PBE0-D3(BJ)": -0.08, "r²SCAN": -0.05}, {"member": "hydrogenated amorphous silicon carbonitride (SiCN:H) with 39% H", "note": "In 5 of 5 cells, r²SCAN+rVV10 gives -0.12, -0.15, -0.13, -0.12 and -0.13.", "rev-vdW-DF2": -0.09, "PBE0-D3(BJ)": -0.07, "r²SCAN": -0.05}, {"member": "hydrogenated amorphous silicon nitride (SiN:H) with 20% H", "note": "In 5 of 5 cells, r²SCAN+rVV10 gives -0.07, -0.02, 0.01, -0.16 and -0.14.", "r²SCAN+rVV10": -0.07, "rev-vdW-DF2": 0.03, "PBE0-D3(BJ)": 0.03, "r²SCAN": 0.05}, {"member": "hydrogenated amorphous silicon, with 10% H", "note": "In 5 of 5 cells, r²SCAN+rVV10 gives -0.06, 0.08, -0.15, -0.05 and 0.15.", "r²SCAN+rVV10": -0.05, "rev-vdW-DF2": 0.02, "PBE0-D3(BJ)": 0.03, "r²SCAN": 0.04}, {"member": "organosilicate glass (SiCOH) with CH₂ as a quarter of its bridges", "note": "In 5 of 5 cells, r²SCAN+rVV10 gives -0.14, -0.14, -0.13, -0.14 and -0.14.", "r²SCAN+rVV10": -0.14, "rev-vdW-DF2": -0.07, "PBE0-D3(BJ)": -0.06, "r²SCAN": -0.06}, {"member": "organosilicate glass (SiCOH) with one methyl group to each Si", "note": "In 5 of 5 cells, r²SCAN+rVV10 gives -0.14, -0.12, -0.13, -0.12 and -0.12.", "r²SCAN+rVV10": -0.12, "rev-vdW-DF2": -0.09, "PBE0-D3(BJ)": -0.06, "r²SCAN": -0.05}, {"member": "organosilicate glass (SiCOH) with one methyl group to three Si", "note": "In 5 of 5 cells, r²SCAN+rVV10 gives -0.13, -0.14, -0.14, -0.14 and -0.15.", "r²SCAN+rVV10": -0.14, "rev-vdW-DF2": -0.09, "PBE0-D3(BJ)": -0.07, "r²SCAN": -0.06}, {"member": "organosilicate glass (SiCOH) with two methyl groups to three Si", "note": "In 5 of 5 cells, r²SCAN+rVV10 gives -0.15, -0.14, -0.15, -0.12 and -0.15.", "r²SCAN+rVV10": -0.15, "rev-vdW-DF2": -0.11, "PBE0-D3(BJ)": -0.09, "r²SCAN": -0.06}, {"member": "phosphosilicate glass with one P to eight Si", "note": "In 5 of 5 cells, r²SCAN+rVV10 gives -0.16, -0.15, -0.16, -0.16 and -0.15.", "r²SCAN+rVV10": -0.16, "rev-vdW-DF2": -0.1, "PBE0-D3(BJ)": -0.08, "r²SCAN": -0.06}, {"member": "porous organosilicate glass (SiCOH) with two methyl groups to three Si", "note": "In 5 of 5 cells, r²SCAN+rVV10 gives -0.14, -0.10, -0.12, -0.10 and -0.11.", "r²SCAN+rVV10": -0.11, "rev-vdW-DF2": -0.08, "PBE0-D3(BJ)": -0.07, "r²SCAN": -0.05}]}, {"quantity": "the barrier to permeation, which is the highest energy on the lowest endless path minus the free gas's, in eV", "methods_and_checks": ["Plane-wave PAW DFT in VASP 6.6.1, at Γ, as medians over up to five periodic amorphous cells of about 100 to 150 atoms, each with one whole, neutral molecule or atom of the gas. The cells were quenched by a learned potential, or built by bond switching with an assumed chemistry, and then relaxed by DFT. A learned potential proposed the sites and paths, with N₂ standing in for O₂ and NO, and r²SCAN+rVV10 converged those that decide. The other methods are single points at its structures, and r²SCAN alone lacks long-range dispersion. There is no zero-point or thermal term. Only the whole gas is followed. One that reacts with a film may be held more tightly, or pass through in another form, which these values leave out. r²SCAN+rVV10's medians, with zero-point energy, were compared with measurements by marks that were set beforehand. Plain, melt-quenched amorphous SiO₂ passes, against silica glass. For He, Ne, H₂, O₂, Ar and N₂ the barriers to diffusion are off by 0.11 eV (14%) on average, and the permeabilities, at 200 to 1,000 °C, by a factor of 5. With Kr too, the permeabilities' activation energies are off by 0.16 eV (19%). Ar's barriers are too high, and O₂'s and N₂'s too low. SiO₂ of ordinary density that was built by bond switching is too open: its permeabilities are about 30 times too high, and their activation energies just miss their mark of 25%. A looser set of four barriers to diffusion, whose real films may differ from these cells, is off by 44%, and misses its mark of 35%. He's in amorphous ZrSiO₄ is within 1%, and water's is too low by under 10% in SiO₂ and by about a quarter in porous SiCOH, but H₂'s in hydrogenated carbon is six times too high. Against membranes that probably have pores or defects, with no mark, the activation energies of He and H₂ in SiC:H are six to eight times too high, and in the most methylated SiCOH, He's is about 20% too high and CO₂'s a third of the measured one. So a deposited film may pass a gas far more easily than these cells do. No other member was checked."], "members": [{"member": "amorphous AlN", "note": "In 5 of 5 cells, r²SCAN+rVV10 gives 3.88, 4.07, 4.11, 3.70 and 4.02. Doubts: the film settled round the gas.", "r²SCAN+rVV10": 4.02, "rev-vdW-DF2": 4.22, "PBE0-D3(BJ)": 4.11, "r²SCAN": 4.15}, {"member": "amorphous Al₂O₃", "note": "In 5 of 5 cells, r²SCAN+rVV10 gives 3.44, 2.68, 2.57, 3.15 and 2.83.", "r²SCAN+rVV10": 2.83, "rev-vdW-DF2": 3.09, "PBE0-D3(BJ)": 2.96, "r²SCAN": 2.96}, {"member": "amorphous Al₂SiO₅", "note": "In 5 of 5 cells, r²SCAN+rVV10 gives 1.63, 1.61, 1.00, 1.11 and 1.86. Doubts: the film settled round the gas.", "r²SCAN+rVV10": 1.61, "rev-vdW-DF2": 1.82, "PBE0-D3(BJ)": 1.77, "r²SCAN": 1.74}, {"member": "amorphous Al₃O₃N", "note": "In 5 of 5 cells, r²SCAN+rVV10 gives 3.47, 2.15, 3.03, 2.94 and 2.96. Doubts: a relaxation failed; a cell's highest top wasn't reached.", "r²SCAN+rVV10": 2.96, "rev-vdW-DF2": 3.31, "PBE0-D3(BJ)": 3.09, "r²SCAN": 3.1}, {"member": "amorphous Ga₂O₃", "note": "In 5 of 5 cells, r²SCAN+rVV10 gives 2.30, 2.34, 2.03, 2.89 and 2.20. Doubts: a cell's value is only a lower bound; a cell's value may be too low; a lower path may have been missed.", "r²SCAN+rVV10": 2.3, "rev-vdW-DF2": 2.5, "PBE0-D3(BJ)": 2.47, "r²SCAN": 2.44}, {"member": "amorphous GeSe₂", "note": "In 5 of 5 cells, r²SCAN+rVV10 gives 0.47, 0.31, 0.26, 0.35 and 0.20.", "r²SCAN+rVV10": 0.31, "rev-vdW-DF2": 0.41, "PBE0-D3(BJ)": 0.39, "r²SCAN": 0.4}, {"member": "amorphous GeS₂", "note": "In 5 of 5 cells, r²SCAN+rVV10 gives 0.31, 0.25, 0.20, 0.08 and 0.13. Doubts: a relaxation failed; a cell's value is only a lower bound.", "r²SCAN+rVV10": 0.2, "rev-vdW-DF2": 0.29, "PBE0-D3(BJ)": 0.3, "r²SCAN": 0.29}, {"member": "amorphous HfAl₂O₅", "note": "In 5 of 5 cells, r²SCAN+rVV10 gives 1.80, 2.82, 3.34, 2.97 and 2.34. Doubts: a relaxation failed; a cell's highest top wasn't reached.", "r²SCAN+rVV10": 2.82, "rev-vdW-DF2": 2.95, "PBE0-D3(BJ)": 3.07, "r²SCAN": 2.99}, {"member": "amorphous HfO₂", "note": "In 5 of 5 cells, r²SCAN+rVV10 gives 3.68, 2.94, 2.88, 2.50 and 2.04. Doubts: a lower path may have been missed; a relaxation is unfinished.", "r²SCAN+rVV10": 2.88, "rev-vdW-DF2": 3.09, "PBE0-D3(BJ)": 3.06, "r²SCAN": 3.05}, {"member": "amorphous HfSiO₄", "note": "In 5 of 5 cells, r²SCAN+rVV10 gives 0.79, 0.75, 1.19, 0.38 and 0.43.", "r²SCAN+rVV10": 0.75, "rev-vdW-DF2": 0.94, "PBE0-D3(BJ)": 0.96}, {"member": "amorphous InGaZnO₄", "note": "In 5 of 5 cells, r²SCAN+rVV10 gives 2.10, 2.48, 2.39, 2.10 and 2.41. Doubts: a lower path may have been missed.", "r²SCAN+rVV10": 2.39, "rev-vdW-DF2": 2.61, "PBE0-D3(BJ)": 2.55, "r²SCAN": 2.54}, {"member": "amorphous LaAlO₃", "note": "In 5 of 5 cells, r²SCAN+rVV10 gives 1.96, 1.80, 1.55, 1.64 and 2.11. Doubts: a relaxation is unfinished; a relaxation failed.", "r²SCAN+rVV10": 1.8, "rev-vdW-DF2": 1.94, "PBE0-D3(BJ)": 2.0, "r²SCAN": 1.95}, {"member": "amorphous La₂Si₂O₇", "note": "In 5 of 5 cells, r²SCAN+rVV10 gives 1.53, 1.37, 1.37, 1.34 and 1.38. Doubts: a relaxation failed; a lower path may have been missed; the film settled round the gas; a relaxation is unfinished.", "r²SCAN+rVV10": 1.37, "rev-vdW-DF2": 1.56, "PBE0-D3(BJ)": 1.54, "r²SCAN": 1.51}, {"member": "amorphous MgAl₂O₄", "note": "In 5 of 5 cells, r²SCAN+rVV10 gives 2.87, 2.07, 2.63, 2.38 and 2.28.", "r²SCAN+rVV10": 2.38, "rev-vdW-DF2": 2.51, "PBE0-D3(BJ)": 2.55, "r²SCAN": 2.53}, {"member": "amorphous MgSiO₃", "note": "In 5 of 5 cells, r²SCAN+rVV10 gives 1.72, 1.31, 1.63, 1.90 and 1.30. Doubts: the film settled round the gas.", "r²SCAN+rVV10": 1.63, "rev-vdW-DF2": 1.89, "PBE0-D3(BJ)": 1.72, "r²SCAN": 1.75}, {"member": "amorphous Nb₂O₅", "r²SCAN+rVV10": 0.8, "PBE0-D3(BJ)": 1.06}, {"member": "amorphous Sc₂O₃", "note": "In 5 of 5 cells, r²SCAN+rVV10 gives 2.84, 2.12, 2.42, 2.64 and 2.58. Doubts: a cell's value may be too low; a lower path may have been missed.", "r²SCAN+rVV10": 2.58, "rev-vdW-DF2": 2.74, "PBE0-D3(BJ)": 2.7, "r²SCAN": 2.72}, {"member": "amorphous SiBCN with 8% H", "note": "In 5 of 5 cells, r²SCAN+rVV10 gives 0.37, 0.10, 0.77, 1.58 and 0.39.", "r²SCAN+rVV10": 0.39, "rev-vdW-DF2": 0.54, "r²SCAN": 0.51}, {"member": "amorphous SiOCN with 11% H", "note": "In 5 of 5 cells, r²SCAN+rVV10 gives 0.01, 0.28, 0.35, -0.04 and 1.00.", "r²SCAN+rVV10": 0.28, "rev-vdW-DF2": 0.43, "PBE0-D3(BJ)": 0.34, "r²SCAN": 0.38}, {"member": "amorphous SiO₂", "note": "In 5 of 5 cells, r²SCAN+rVV10 gives 0.24, 0.29, 0.24, -0.05 and 0.26.", "r²SCAN+rVV10": 0.24, "rev-vdW-DF2": 0.41, "PBE0-D3(BJ)": 0.39, "r²SCAN": 0.36}, {"member": "amorphous SiO₂ of low density", "note": "In 5 of 5 cells, r²SCAN+rVV10 gives -0.08, -0.07, -0.06, 0.12 and -0.08. Doubts: a cell's value is only a lower bound; a lower path may have been missed.", "r²SCAN+rVV10": -0.07, "rev-vdW-DF2": -0.05, "PBE0-D3(BJ)": -0.05, "r²SCAN": -0.02}, {"member": "amorphous SiO₂ of ordinary density, built by bond switching", "note": "In 5 of 5 cells, r²SCAN+rVV10 gives -0.01, 0.27, 0.10, 0.10 and 0.38.", "r²SCAN+rVV10": 0.1}, {"member": "amorphous SiO₂ with one OH group to six Si", "note": "In 5 of 5 cells, r²SCAN+rVV10 gives 0.47, 0.02, 0.42, 0.20 and 0.29.", "r²SCAN+rVV10": 0.29, "r²SCAN": 0.4}, {"member": "amorphous Si₂N₂O", "note": "In 5 of 5 cells, r²SCAN+rVV10 gives 2.24, 1.73, 2.77, 1.74 and 1.36.", "r²SCAN+rVV10": 1.74, "rev-vdW-DF2": 1.92, "PBE0-D3(BJ)": 1.91, "r²SCAN": 1.88}, {"member": "amorphous Si₃N₄", "note": "In 5 of 5 cells, r²SCAN+rVV10 gives 2.85, 4.06, 4.45, 4.47 and 4.38.", "r²SCAN+rVV10": 4.38, "rev-vdW-DF2": 4.39, "PBE0-D3(BJ)": 4.49, "r²SCAN": 4.52}, {"member": "amorphous Si₄O₅N₂", "note": "In 5 of 5 cells, r²SCAN+rVV10 gives 0.65, 0.74, 0.49, 0.95 and 0.29. Doubts: a cell's value is only a lower bound.", "rev-vdW-DF2": 0.8}, {"member": "amorphous SnO₂", "note": "In 5 of 5 cells, r²SCAN+rVV10 gives 2.70, 3.15, 1.77, 2.71 and 2.47.", "r²SCAN+rVV10": 2.7, "rev-vdW-DF2": 2.95, "PBE0-D3(BJ)": 2.82, "r²SCAN": 2.86}, {"member": "amorphous Ta₂O₅", "note": "In 5 of 5 cells, r²SCAN+rVV10 gives 1.33, 1.95, 1.17, 0.42 and 1.59. Doubts: a cell's value is only a lower bound.", "r²SCAN+rVV10": 1.33, "rev-vdW-DF2": 1.58, "PBE0-D3(BJ)": 1.48, "r²SCAN": 1.48}, {"member": "amorphous TiO₂", "note": "In 5 of 5 cells, r²SCAN+rVV10 gives 2.37, 1.55, 1.96, 1.94 and 1.93. Doubts: a cell's value is only a lower bound.", "r²SCAN+rVV10": 1.94, "rev-vdW-DF2": 2.13, "PBE0-D3(BJ)": 2.11, "r²SCAN": 2.09}, {"member": "amorphous TiSi₂O₆", "note": "In 5 of 5 cells, r²SCAN+rVV10 gives 0.34, 0.36, 0.39, 0.43 and 0.29. Doubts: the film settled round the gas.", "r²SCAN+rVV10": 0.36, "rev-vdW-DF2": 0.53}, {"member": "amorphous Y₂Si₂O₇", "note": "In 5 of 5 cells, r²SCAN+rVV10 gives 2.05, 1.54, 2.04, 1.93 and 1.32.", "r²SCAN+rVV10": 1.93, "rev-vdW-DF2": 2.12, "PBE0-D3(BJ)": 2.06, "r²SCAN": 2.07}, {"member": "amorphous ZnSnO₃", "note": "In 3 of 5 cells, r²SCAN+rVV10 gives 2.55, 2.10 and 1.98. Doubts: a relaxation failed; a lower path may have been missed.", "r²SCAN+rVV10": 2.1, "rev-vdW-DF2": 2.28, "PBE0-D3(BJ)": 2.42, "r²SCAN": 2.28}, {"member": "amorphous ZrO₂", "note": "In 5 of 5 cells, r²SCAN+rVV10 gives 2.98, 3.12, 2.79, 3.12 and 2.54.", "r²SCAN+rVV10": 2.98, "rev-vdW-DF2": 3.17, "PBE0-D3(BJ)": 3.08, "r²SCAN": 3.13}, {"member": "amorphous ZrSiO₄", "note": "In 5 of 5 cells, r²SCAN+rVV10 gives 1.19, 1.21, 1.58, 0.72 and 0.77.", "r²SCAN+rVV10": 1.19, "rev-vdW-DF2": 1.4, "PBE0-D3(BJ)": 1.25, "r²SCAN": 1.31}, {"member": "amorphous Zr₂Al₂O₇", "note": "In 5 of 5 cells, r²SCAN+rVV10 gives 3.30, 2.51, 3.19, 2.84 and 2.76. Doubts: the film settled round the gas.", "r²SCAN+rVV10": 2.84, "rev-vdW-DF2": 3.1, "PBE0-D3(BJ)": 2.97, "r²SCAN": 2.98}, {"member": "amorphous silicon oxycarbide with 9% C and no H", "note": "In 5 of 5 cells, r²SCAN+rVV10 gives 1.10, -0.08, 0.04, 0.19 and 0.16.", "r²SCAN+rVV10": 0.16, "rev-vdW-DF2": 0.3, "PBE0-D3(BJ)": 0.25, "r²SCAN": 0.25}, {"member": "amorphous sp²-bonded BN", "note": "In 5 of 5 cells, r²SCAN+rVV10 gives 1.56, 0.63, 2.96, 1.94 and 0.48. Doubts: the film settled round the gas.", "r²SCAN+rVV10": 1.56, "rev-vdW-DF2": 1.53, "PBE0-D3(BJ)": 1.72, "r²SCAN": 1.71}, {"member": "borophosphosilicate glass with three B and two P to 14 Si", "note": "In 5 of 5 cells, r²SCAN+rVV10 gives 0.22, 0.48, 0.52, 0.18 and 0.12.", "r²SCAN+rVV10": 0.22, "rev-vdW-DF2": 0.38, "PBE0-D3(BJ)": 0.38}, {"member": "densified amorphous SiO₂"}, {"member": "fluorosilicate glass (SiOF) with 7% F", "note": "In 5 of 5 cells, r²SCAN+rVV10 gives 0.19, 0.16, 0.33, 0.05 and -0.03.", "r²SCAN+rVV10": 0.16, "rev-vdW-DF2": 0.27, "PBE0-D3(BJ)": 0.3}, {"member": "hydrogenated amorphous carbon (a-C:H) with 36% H", "note": "In 5 of 5 cells, r²SCAN+rVV10 gives 0.78, 0.40, 0.95, 0.77 and 0.68.", "PBE0-D3(BJ)": 0.87, "r²SCAN": 0.89}, {"member": "hydrogenated amorphous silicon carbide (SiC:H) with 42% H", "note": "In 5 of 5 cells, r²SCAN+rVV10 gives 0.86, 0.98, 0.36, 0.90 and 0.46.", "PBE0-D3(BJ)": 0.89, "r²SCAN": 0.96}, {"member": "hydrogenated amorphous silicon carbonitride (SiCN:H) with 21% H", "note": "In 5 of 5 cells, r²SCAN+rVV10 gives 1.00, 1.93, 0.71, 1.73 and 0.24. Doubts: the film settled round the gas.", "rev-vdW-DF2": 1.22, "PBE0-D3(BJ)": 1.03}, {"member": "hydrogenated amorphous silicon carbonitride (SiCN:H) with 39% H", "note": "In 5 of 5 cells, r²SCAN+rVV10 gives 0.00, 0.15, 0.11, 0.07 and 0.66.", "r²SCAN+rVV10": 0.11, "PBE0-D3(BJ)": 0.16, "r²SCAN": 0.2}, {"member": "hydrogenated amorphous silicon nitride (SiN:H) with 20% H", "note": "Doubts: a cell's value is only a lower bound.", "rev-vdW-DF2": 1.28, "PBE0-D3(BJ)": 1.24, "r²SCAN": 1.27}, {"member": "hydrogenated amorphous silicon, with 10% H", "note": "In 5 of 5 cells, r²SCAN+rVV10 gives 2.63, 1.38, 2.16, 0.93 and 2.09.", "r²SCAN+rVV10": 2.09, "rev-vdW-DF2": 2.09, "PBE0-D3(BJ)": 2.16, "r²SCAN": 2.21}, {"member": "organosilicate glass (SiCOH) with CH₂ as a quarter of its bridges", "note": "In 5 of 5 cells, r²SCAN+rVV10 gives 0.30, 0.17, 0.04, 0.07 and 0.44.", "r²SCAN+rVV10": 0.17, "PBE0-D3(BJ)": 0.28, "r²SCAN": 0.27}, {"member": "organosilicate glass (SiCOH) with one methyl group to each Si", "note": "In 5 of 5 cells, r²SCAN+rVV10 gives 0.01, 0.21, 0.13, 0.02 and 0.17. Doubts: a lower path may have been missed; a relaxation failed; a cell's highest top wasn't reached.", "rev-vdW-DF2": 0.23}, {"member": "organosilicate glass (SiCOH) with one methyl group to three Si", "note": "In 5 of 5 cells, r²SCAN+rVV10 gives 0.03, -0.02, 0.28, 0.09 and 0.16.", "r²SCAN+rVV10": 0.09, "PBE0-D3(BJ)": 0.23, "r²SCAN": 0.19}, {"member": "organosilicate glass (SiCOH) with two methyl groups to three Si", "note": "In 5 of 5 cells, r²SCAN+rVV10 gives 0.20, -0.01, 0.02, -0.04 and 0.10. Doubts: a lower path may have been missed.", "r²SCAN+rVV10": 0.02, "rev-vdW-DF2": 0.11, "PBE0-D3(BJ)": 0.07, "r²SCAN": 0.1}, {"member": "phosphosilicate glass with one P to eight Si", "note": "In 5 of 5 cells, r²SCAN+rVV10 gives 0.50, 0.27, 0.47, 0.26 and 0.25.", "r²SCAN+rVV10": 0.27, "rev-vdW-DF2": 0.45, "PBE0-D3(BJ)": 0.4, "r²SCAN": 0.38}, {"member": "porous organosilicate glass (SiCOH) with two methyl groups to three Si", "note": "In 5 of 5 cells, r²SCAN+rVV10 gives -0.04, -0.06, -0.05, -0.04 and -0.08. Doubts: a relaxation failed; a lower path may have been missed.", "r²SCAN+rVV10": -0.05, "rev-vdW-DF2": -0.04, "PBE0-D3(BJ)": -0.04, "r²SCAN": -0.02}]}, {"quantity": "the barrier to diffusion, which is the highest energy on the lowest endless path minus the lowest site's, in eV", "methods_and_checks": ["Plane-wave PAW DFT in VASP 6.6.1, at Γ, as medians over up to five periodic amorphous cells of about 100 to 150 atoms, each with one whole, neutral molecule or atom of the gas. The cells were quenched by a learned potential, or built by bond switching with an assumed chemistry, and then relaxed by DFT. A learned potential proposed the sites and paths, with N₂ standing in for O₂ and NO, and r²SCAN+rVV10 converged those that decide. The other methods are single points at its structures, and r²SCAN alone lacks long-range dispersion. There is no zero-point or thermal term. Only the whole gas is followed. One that reacts with a film may be held more tightly, or pass through in another form, which these values leave out. r²SCAN+rVV10's medians, with zero-point energy, were compared with measurements by marks that were set beforehand. Plain, melt-quenched amorphous SiO₂ passes, against silica glass. For He, Ne, H₂, O₂, Ar and N₂ the barriers to diffusion are off by 0.11 eV (14%) on average, and the permeabilities, at 200 to 1,000 °C, by a factor of 5. With Kr too, the permeabilities' activation energies are off by 0.16 eV (19%). Ar's barriers are too high, and O₂'s and N₂'s too low. SiO₂ of ordinary density that was built by bond switching is too open: its permeabilities are about 30 times too high, and their activation energies just miss their mark of 25%. A looser set of four barriers to diffusion, whose real films may differ from these cells, is off by 44%, and misses its mark of 35%. He's in amorphous ZrSiO₄ is within 1%, and water's is too low by under 10% in SiO₂ and by about a quarter in porous SiCOH, but H₂'s in hydrogenated carbon is six times too high. Against membranes that probably have pores or defects, with no mark, the activation energies of He and H₂ in SiC:H are six to eight times too high, and in the most methylated SiCOH, He's is about 20% too high and CO₂'s a third of the measured one. So a deposited film may pass a gas far more easily than these cells do. No other member was checked."], "members": [{"member": "amorphous AlN", "note": "In 5 of 5 cells, r²SCAN+rVV10 gives 2.72, 3.68, 3.49, 2.67 and 2.78. Doubts: the film settled round the gas.", "r²SCAN+rVV10": 2.78, "rev-vdW-DF2": 2.83, "PBE0-D3(BJ)": 2.78, "r²SCAN": 2.78}, {"member": "amorphous Al₂O₃", "note": "In 5 of 5 cells, r²SCAN+rVV10 gives 3.29, 2.30, 2.50, 3.15 and 2.62.", "r²SCAN+rVV10": 2.62, "rev-vdW-DF2": 2.71, "PBE0-D3(BJ)": 2.57, "r²SCAN": 2.6}, {"member": "amorphous Al₂SiO₅", "note": "Doubts: the film settled round the gas.", "r²SCAN+rVV10": 1.62, "rev-vdW-DF2": 1.66, "PBE0-D3(BJ)": 1.65, "r²SCAN": 1.62}, {"member": "amorphous Al₃O₃N", "note": "In 5 of 5 cells, r²SCAN+rVV10 gives 2.92, 1.33, 2.42, 2.34 and 2.86. Doubts: a relaxation failed; a cell's highest top wasn't reached.", "r²SCAN+rVV10": 2.42, "rev-vdW-DF2": 2.52, "PBE0-D3(BJ)": 2.36, "r²SCAN": 2.4}, {"member": "amorphous Ga₂O₃", "note": "In 5 of 5 cells, r²SCAN+rVV10 gives 2.41, 2.29, 1.69, 2.79 and 1.91. Doubts: a cell's value is only a lower bound; a cell's value may be too low; a lower path may have been missed.", "r²SCAN+rVV10": 2.29, "rev-vdW-DF2": 2.19, "PBE0-D3(BJ)": 2.39, "r²SCAN": 2.31}, {"member": "amorphous GeSe₂", "note": "In 5 of 5 cells, r²SCAN+rVV10 gives 0.61, 0.44, 0.38, 0.49 and 0.32.", "r²SCAN": 0.45}, {"member": "amorphous GeS₂", "note": "In 5 of 5 cells, r²SCAN+rVV10 gives 0.44, 0.38, 0.30, 0.21 and 0.26. Doubts: a relaxation failed; a cell's value is only a lower bound.", "r²SCAN+rVV10": 0.3, "rev-vdW-DF2": 0.35, "PBE0-D3(BJ)": 0.34, "r²SCAN": 0.31}, {"member": "amorphous HfAl₂O₅", "note": "Doubts: a relaxation failed; a cell's highest top wasn't reached.", "r²SCAN+rVV10": 2.34, "rev-vdW-DF2": 2.24, "PBE0-D3(BJ)": 2.42, "r²SCAN": 2.36}, {"member": "amorphous HfO₂", "note": "Doubts: a lower path may have been missed; a relaxation is unfinished.", "r²SCAN+rVV10": 2.14, "rev-vdW-DF2": 2.2, "PBE0-D3(BJ)": 2.14, "r²SCAN": 2.14}, {"member": "amorphous HfSiO₄", "note": "In 5 of 5 cells, r²SCAN+rVV10 gives 0.93, 0.90, 1.37, 0.53 and 0.60."}, {"member": "amorphous InGaZnO₄", "note": "In 5 of 5 cells, r²SCAN+rVV10 gives 1.62, 1.91, 2.38, 1.63 and 2.13. Doubts: a lower path may have been missed.", "r²SCAN+rVV10": 1.91, "rev-vdW-DF2": 1.95, "PBE0-D3(BJ)": 2.05, "r²SCAN": 1.91}, {"member": "amorphous LaAlO₃", "note": "In 5 of 5 cells, r²SCAN+rVV10 gives 1.70, 1.46, 1.27, 1.52 and 1.95. Doubts: a relaxation is unfinished; a relaxation failed.", "r²SCAN+rVV10": 1.52, "rev-vdW-DF2": 1.57, "PBE0-D3(BJ)": 1.57, "r²SCAN": 1.53}, {"member": "amorphous La₂Si₂O₇", "note": "Doubts: a relaxation failed; a lower path may have been missed; the film settled round the gas; a relaxation is unfinished.", "r²SCAN+rVV10": 1.46, "rev-vdW-DF2": 1.5, "PBE0-D3(BJ)": 1.47, "r²SCAN": 1.45}, {"member": "amorphous MgAl₂O₄", "note": "In 5 of 5 cells, r²SCAN+rVV10 gives 2.50, 2.11, 2.16, 2.12 and 2.26.", "r²SCAN+rVV10": 2.16, "rev-vdW-DF2": 2.22, "PBE0-D3(BJ)": 2.12, "r²SCAN": 2.13}, {"member": "amorphous MgSiO₃", "note": "In 5 of 5 cells, r²SCAN+rVV10 gives 1.76, 1.45, 1.54, 2.04 and 1.35. Doubts: the film settled round the gas.", "r²SCAN+rVV10": 1.54, "rev-vdW-DF2": 1.64, "PBE0-D3(BJ)": 1.5, "r²SCAN": 1.54}, {"member": "amorphous Nb₂O₅", "note": "In 5 of 5 cells, r²SCAN+rVV10 gives 1.38, 1.12, 0.78, 0.96 and 0.33.", "r²SCAN+rVV10": 0.96, "rev-vdW-DF2": 1.05, "r²SCAN": 1.01}, {"member": "amorphous Sc₂O₃", "note": "In 5 of 5 cells, r²SCAN+rVV10 gives 1.79, 1.38, 2.08, 2.36 and 1.53. Doubts: a cell's value may be too low; a lower path may have been missed.", "r²SCAN+rVV10": 1.79, "rev-vdW-DF2": 1.75, "PBE0-D3(BJ)": 1.84, "r²SCAN": 1.79}, {"member": "amorphous SiBCN with 8% H", "note": "In 5 of 5 cells, r²SCAN+rVV10 gives 0.55, 0.27, 0.93, 1.77 and 0.56.", "r²SCAN+rVV10": 0.56, "PBE0-D3(BJ)": 0.55, "r²SCAN": 0.57}, {"member": "amorphous SiOCN with 11% H", "r²SCAN+rVV10": 0.43, "rev-vdW-DF2": 0.54}, {"member": "amorphous SiO₂", "note": "In 5 of 5 cells, r²SCAN+rVV10 gives 0.40, 0.44, 0.40, 0.09 and 0.42.", "r²SCAN+rVV10": 0.4, "rev-vdW-DF2": 0.51, "r²SCAN": 0.43}, {"member": "amorphous SiO₂ of low density", "note": "In 5 of 5 cells, r²SCAN+rVV10 gives 0.06, 0.04, 0.07, 0.27 and 0.05. Doubts: a cell's value is only a lower bound; a lower path may have been missed.", "r²SCAN+rVV10": 0.06, "rev-vdW-DF2": 0.04, "PBE0-D3(BJ)": 0.02, "r²SCAN": 0.03}, {"member": "amorphous SiO₂ of ordinary density, built by bond switching", "note": "In 5 of 5 cells, r²SCAN+rVV10 gives 0.14, 0.40, 0.25, 0.27 and 0.54.", "r²SCAN+rVV10": 0.27, "rev-vdW-DF2": 0.35, "PBE0-D3(BJ)": 0.32, "r²SCAN": 0.28}, {"member": "amorphous SiO₂ with one OH group to six Si", "note": "In 5 of 5 cells, r²SCAN+rVV10 gives 0.63, 0.17, 0.58, 0.36 and 0.46.", "r²SCAN+rVV10": 0.46, "PBE0-D3(BJ)": 0.53}, {"member": "amorphous Si₂N₂O", "note": "In 5 of 5 cells, r²SCAN+rVV10 gives 2.38, 1.78, 2.86, 1.68 and 1.56.", "r²SCAN+rVV10": 1.78, "rev-vdW-DF2": 1.79, "PBE0-D3(BJ)": 1.82, "r²SCAN": 1.79}, {"member": "amorphous Si₃N₄", "note": "In 5 of 5 cells, r²SCAN+rVV10 gives 2.80, 3.54, 4.32, 4.40 and 4.11.", "r²SCAN+rVV10": 4.11, "rev-vdW-DF2": 3.96, "PBE0-D3(BJ)": 4.1, "r²SCAN": 4.12}, {"member": "amorphous Si₄O₅N₂", "note": "In 5 of 5 cells, r²SCAN+rVV10 gives 0.81, 0.90, 0.65, 1.10 and 0.45. Doubts: a cell's value is only a lower bound."}, {"member": "amorphous SnO₂", "note": "In 5 of 5 cells, r²SCAN+rVV10 gives 2.17, 2.49, 1.62, 2.23 and 2.61.", "r²SCAN+rVV10": 2.23, "rev-vdW-DF2": 2.23, "PBE0-D3(BJ)": 2.23, "r²SCAN": 2.23}, {"member": "amorphous Ta₂O₅", "note": "In 5 of 5 cells, r²SCAN+rVV10 gives 1.46, 1.94, 1.25, 0.56 and 1.79. Doubts: a cell's value is only a lower bound.", "r²SCAN+rVV10": 1.46, "rev-vdW-DF2": 1.58, "PBE0-D3(BJ)": 1.46, "r²SCAN": 1.46}, {"member": "amorphous TiO₂", "note": "In 5 of 5 cells, r²SCAN+rVV10 gives 2.26, 1.60, 1.78, 1.78 and 1.71. Doubts: a cell's value is only a lower bound.", "r²SCAN+rVV10": 1.78, "rev-vdW-DF2": 1.75, "PBE0-D3(BJ)": 1.81, "r²SCAN": 1.78}, {"member": "amorphous TiSi₂O₆", "note": "In 5 of 5 cells, r²SCAN+rVV10 gives 0.52, 0.52, 0.54, 0.58 and 0.45. Doubts: the film settled round the gas.", "rev-vdW-DF2": 0.64, "PBE0-D3(BJ)": 0.58, "r²SCAN": 0.53}, {"member": "amorphous Y₂Si₂O₇", "note": "In 5 of 5 cells, r²SCAN+rVV10 gives 2.12, 1.54, 2.03, 1.96 and 1.33.", "r²SCAN+rVV10": 1.96, "rev-vdW-DF2": 2.01, "PBE0-D3(BJ)": 1.95, "r²SCAN": 1.97}, {"member": "amorphous ZnSnO₃", "note": "In 3 of 5 cells, r²SCAN+rVV10 gives 2.31, 1.57 and 1.52. Doubts: a relaxation failed; a lower path may have been missed.", "r²SCAN+rVV10": 1.57, "rev-vdW-DF2": 1.58, "PBE0-D3(BJ)": 1.7, "r²SCAN": 1.59}, {"member": "amorphous ZrO₂", "note": "In 5 of 5 cells, r²SCAN+rVV10 gives 2.41, 2.84, 2.48, 2.90 and 2.32.", "r²SCAN+rVV10": 2.48, "rev-vdW-DF2": 2.43, "PBE0-D3(BJ)": 2.54, "r²SCAN": 2.48}, {"member": "amorphous ZrSiO₄", "note": "In 5 of 5 cells, r²SCAN+rVV10 gives 1.28, 1.37, 1.61, 0.89 and 0.80.", "r²SCAN+rVV10": 1.28, "rev-vdW-DF2": 1.35, "PBE0-D3(BJ)": 1.2, "r²SCAN": 1.27}, {"member": "amorphous Zr₂Al₂O₇", "note": "In 5 of 5 cells, r²SCAN+rVV10 gives 2.41, 1.65, 3.07, 2.60 and 2.48. Doubts: the film settled round the gas.", "r²SCAN+rVV10": 2.48, "rev-vdW-DF2": 2.6, "PBE0-D3(BJ)": 2.29, "r²SCAN": 2.46}, {"member": "amorphous silicon oxycarbide with 9% C and no H", "r²SCAN+rVV10": 0.31, "rev-vdW-DF2": 0.41, "PBE0-D3(BJ)": 0.34, "r²SCAN": 0.31}, {"member": "amorphous sp²-bonded BN", "note": "In 5 of 5 cells, r²SCAN+rVV10 gives 1.75, 0.77, 3.15, 2.12 and 0.65. Doubts: the film settled round the gas.", "r²SCAN+rVV10": 1.75, "rev-vdW-DF2": 1.66, "PBE0-D3(BJ)": 1.81, "r²SCAN": 1.79}, {"member": "borophosphosilicate glass with three B and two P to 14 Si", "note": "In 5 of 5 cells, r²SCAN+rVV10 gives 0.37, 0.63, 0.70, 0.34 and 0.29.", "r²SCAN+rVV10": 0.37, "PBE0-D3(BJ)": 0.46, "r²SCAN": 0.39}, {"member": "densified amorphous SiO₂", "rev-vdW-DF2": 1.08, "PBE0-D3(BJ)": 1.06}, {"member": "fluorosilicate glass (SiOF) with 7% F", "note": "In 5 of 5 cells, r²SCAN+rVV10 gives 0.35, 0.31, 0.48, 0.20 and 0.12.", "r²SCAN+rVV10": 0.31, "rev-vdW-DF2": 0.37, "PBE0-D3(BJ)": 0.38}, {"member": "hydrogenated amorphous carbon (a-C:H) with 36% H", "rev-vdW-DF2": 0.94}, {"member": "hydrogenated amorphous silicon carbide (SiC:H) with 42% H", "rev-vdW-DF2": 1.06, "r²SCAN": 0.97}, {"member": "hydrogenated amorphous silicon carbonitride (SiCN:H) with 21% H", "note": "Doubts: the film settled round the gas.", "rev-vdW-DF2": 1.24, "PBE0-D3(BJ)": 1.05}, {"member": "hydrogenated amorphous silicon carbonitride (SiCN:H) with 39% H", "note": "In 5 of 5 cells, r²SCAN+rVV10 gives 0.12, 0.29, 0.24, 0.19 and 0.79.", "r²SCAN+rVV10": 0.24, "rev-vdW-DF2": 0.28, "PBE0-D3(BJ)": 0.23, "r²SCAN": 0.24}, {"member": "hydrogenated amorphous silicon nitride (SiN:H) with 20% H", "note": "Doubts: a cell's value is only a lower bound.", "rev-vdW-DF2": 1.16}, {"member": "hydrogenated amorphous silicon, with 10% H", "note": "In 5 of 5 cells, r²SCAN+rVV10 gives 2.69, 1.30, 2.30, 0.98 and 1.93.", "r²SCAN+rVV10": 1.93, "rev-vdW-DF2": 1.86, "PBE0-D3(BJ)": 1.81, "r²SCAN": 1.95}, {"member": "organosilicate glass (SiCOH) with CH₂ as a quarter of its bridges", "note": "In 5 of 5 cells, r²SCAN+rVV10 gives 0.43, 0.31, 0.17, 0.21 and 0.59.", "r²SCAN+rVV10": 0.31, "rev-vdW-DF2": 0.41, "PBE0-D3(BJ)": 0.35}, {"member": "organosilicate glass (SiCOH) with one methyl group to each Si", "note": "In 5 of 5 cells, r²SCAN+rVV10 gives 0.15, 0.33, 0.26, 0.14 and 0.30. Doubts: a lower path may have been missed; a relaxation failed; a cell's highest top wasn't reached.", "PBE0-D3(BJ)": 0.29}, {"member": "organosilicate glass (SiCOH) with one methyl group to three Si", "note": "In 5 of 5 cells, r²SCAN+rVV10 gives 0.16, 0.12, 0.41, 0.24 and 0.31.", "r²SCAN+rVV10": 0.24, "rev-vdW-DF2": 0.31, "PBE0-D3(BJ)": 0.3, "r²SCAN": 0.25}, {"member": "organosilicate glass (SiCOH) with two methyl groups to three Si", "note": "In 5 of 5 cells, r²SCAN+rVV10 gives 0.34, 0.13, 0.16, 0.08 and 0.26. Doubts: a lower path may have been missed.", "r²SCAN+rVV10": 0.16, "rev-vdW-DF2": 0.22, "PBE0-D3(BJ)": 0.16, "r²SCAN": 0.16}, {"member": "phosphosilicate glass with one P to eight Si", "note": "In 5 of 5 cells, r²SCAN+rVV10 gives 0.66, 0.42, 0.63, 0.42 and 0.40.", "r²SCAN+rVV10": 0.42, "rev-vdW-DF2": 0.55}, {"member": "porous organosilicate glass (SiCOH) with two methyl groups to three Si", "note": "In 5 of 5 cells, r²SCAN+rVV10 gives 0.09, 0.05, 0.07, 0.07 and 0.03. Doubts: a relaxation failed; a lower path may have been missed.", "r²SCAN+rVV10": 0.07, "rev-vdW-DF2": 0.03, "PBE0-D3(BJ)": 0.02, "r²SCAN": 0.03}]}]}